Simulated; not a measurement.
{"film": "Ru", "face": "Ru(0001)", "precursor": "Ru(dmbd)(CO)3", "co_reactants": ["HCOOH"], "abbreviations": {"dmbd": "2,3-dimethylbutadiene, C6H10"}, "about": "A calculated cycle of thermal atomic layer deposition (ALD), in growth on one face of the film itself, so it says nothing of nucleation on another material. Its values are calculated, and use a measurement only where they say so. The precursor and the process may never have been tried, and volatility wasn't calculated. * marks an adsorbed species, (g) a gas and (s) a solid. Formulas show which atoms are joined, and no multiple bonds.", "caveat": "In rev-vdW-DF2's tests of this slab with Cl, CO and an adatom, a finer k-mesh than the energies' moved an energy of adsorption by up to 0.01 eV (0.5%), a wider cell (where the site was the same) by 0.01 eV (0.6%), and more held layers by 0.07 eV (3.3%), where the percentages are of those energies' mean size.", "series": ["Thermal ALD on Ru(0001) with HCOOH, in which the metal's precursor changes", "Thermal ALD on Ru(0001) from Ru(dmbd)(CO)3, in which the co-reactant changes", "Thermal ALD from Ru(dmbd)(CO)3 and HCOOH, in which the film or its face changes"], "conditions": "Ru(dmbd)(CO)3 at 10 Pa for 2 s, then HCOOH at 100 Pa for 10 s, each followed by 5 s in vacuum.", "method": {"slab": "The slab was cut from the crystal at rev-vdW-DF2's lattice (a = 2.711, c = 4.276 Å), and is 6.4 Å thick, with its lowest 50% of atoms held.", "dft": "Plane-wave PAW DFT in our DFT code. Each adsorbed fragment and each step was calculated alone on a slab about 11 to 14 Å wide. Learned potentials proposed poses and paths, and rev-vdW-DF2 gave the structures and the adsorbates' harmonic vibrations. r²SCAN+rVV10, optB88-vdW and RPBE are single points on those. optB88-vdW is close kin to rev-vdW-DF2, so their agreement shows little. RPBE has no dispersion, and can leave a molecule unbound on those structures, which acts as a false barrier to its landing, so its kinetics means little for bulky precursors.", "network": "The steps were listed by rule: the loss of each ligand, the scissions of small fragments, chosen transfers of H and of ligands, and the ways to volatile products. A step outside that list may be faster. A metal complex or silane that any of our cycles doses is taken only in the pose in which it lands, even where a step makes it on the face. Some have a form that is lower by 0.2 to about 2 eV, so such a step can be far too slow. A larger ligand breaks down only by the one or two routes that a rough search with the learned potential PET-MAD found easiest, and takes H in one order. That choice matters: for one Ru precursor, adding other cycles' carbon fragments cut the growth 7 to 600 times, and the precursor's own deposition thousands of times.", "rates": "Harmonic transition-state theory, on the adsorbates' own modes less a saddle's lowest, with those under 50 cm⁻¹ raised to that, and ideal gases with their full entropy. There's no tunnelling, and equivalent paths count once. Diffusion and a molecule's landing in its adsorbed state are assumed to have no barrier. An atom joins or leaves a solid, with no barrier, as a bare adatom. On a flat face a lone one usually lies well above the solid, so the last ligand may leave more easily at a real step or island. A metal atom can also do so with one of the face's O, as at a kink, and in a further run with one halogen. Either can give etching, which may or may not be real. Where DFT's layers of a compound film's own elements, or of Al or Zn, gather into islands, atoms also pass straight between those and the solids, which can speed etching as well as growth, though a step's values are a lone adatom's. Other atoms first have to leave theirs.", "simulation": "Our own mean-field rate equations, with 15 sites a nm² and nothing fitted to measurements, ran from the clean face for up to 100 cycles. Residues can go on building up for thousands, so even a growth that isn't marked as still changing may later fall, or stop. By-products never return, one with a metal, Si or B but no C or H leaves no faster than its vapour pressure in that functional allows (where it isn't also a reactant, and the calculated solids and 100 Pa of O2 can make it up; RPBE's is often many powers of ten above the others', and can give false etching), and the face keeps its structure. In a cycle, residues stay on top and block the face, and a solid that their chemical potentials favour is only noted. The precursor was also run by itself, on the steps that all its cycles on this face share, and once more with its metal's carbides, nitrides, oxides and phosphides free to grow and one atomic layer of the film within reach. Any carbon of its own can also become graphite, with no barrier, in a third such run, and in no other. In those three its own O, and its N except on a nitride, are crowded as its other fragments are. No other solid has a surface of its own, so the model can miss the growth of an oxide that ends a real window. The cycles ended sooner only where they repeated exactly, or were very slow to integrate. Any others are marked as still changing if their deposit varied by over 5% plus 0.005 atoms a nm² in the last 30, unless they swing. A swing's mean can depend on the time steps. Bare foreign adatoms that are under 1e-20 a site name no solid, unless the face also holds islands of them, or bare carbon chains.", "crowding": "A fragment's binding weakens as in DFT's layers of it, or of one with the same two or more atoms other than H, and steeply beyond the densest, which a small cell can make too sharp for a large ligand. Any other, and NH3, is raised by the layer's spreading pressure times its van der Waals footprint, and if it's volatile by at most its binding. Any attraction in DFT's layers is left out, unless single atoms gather into islands. A gas with a calculated vapour pressure counts as volatile above 1e-4 Pa, a sharp switch that can itself start or stop the growth. Only this cycle's own layers lend their curves, so another cycle on this face may crowd the same fragment differently. A molecule that may lie on top of the layer takes almost no room, so one that evaporates slowly can pile up past a layer. A metal complex's saddle is raised as its reactants are, and any other by the mean of its two sides. There are no hydrogen bonds between unlike species, so NH3 and H2O are hindered too much. In 5678 of our rev-vdW-DF2 calculations of a fragment or a saddle in a layer of another, made after this rule was chosen, the mean rise was 0.52 eV, and 0.80 eV by this rule, whose mean error was 0.50 eV (77% of the rises' mean size). 40% of those layers were of O, CO, Cl or F, and 75% on pure metals. A full layer can jam, since a step's products need their whole size in it, which can give a false lack of growth. Growth can be very sensitive to those sizes: making one residue 7% smaller cut one cycle's a hundredfold, and giving fragments that differ only in H their own sizes, in place of one, moved some onsets by over 200 K, in several functionals alike. The model also assumes that H crowds only H, that bare metal atoms crowd only each other, that a co-reactant's own O, N, halogen, Si, B, Al or Zn species crowd only each other (but for O beside a halide or oxide precursor), and that all the rest crowd each other. In DFT's layers those groups do crowd each other. The assumption stands in for a real layer's defects and for reactions on top of it, so the groups' amounts can add up to more than a real face holds. One further run has a single group. Where a layer was calculated in two cells, and its lone fragment binds more strongly in the wider one than in the narrower, that gain is left out, as is any smaller repulsion."}, "checks_against_measurements": ["This model missed our pass mark against published processes (70% of each outcome right, and temperatures within 50 K, better than guessing their median and 75% in order). So did an earlier version, whose cases guided its changes. It ran at its own doses, on flat faces, and is fitted to no case, but wasn't built blind to any. Growth counted, self-limited or not, at any temperature that the paper tried, unless one foreign solid stayed favoured. The figures are rev-vdW-DF2's. Its new cases are too few for a pass. Of 6 processes that grew the metal, it grew it in 3, but all of those are just old cases with one more dose. In 6 that grew an oxide or a nitride, it grew no metal, but nothing else either. For 7 precursors, its temperatures of decomposition were a mean 219 K from the published ones (42% of the absolute temperature; +162 K with its sign), or 120 K (23%; +40 K) if their carbon can become graphite, against 85 K for guessing their median. Many of the published ones are only upper bounds, and one is disputed. On the old cases, which are no test of the changes, it grew the metal in 19 of the 24 that did (RPBE in 4, and rev-vdW-DF2 in 2 if every adsorbate crowds every other), and wrongly in 3 of the 11 that didn't. It was off by 78 K (16%; +58 K) in 18 lowest reported temperatures of growth, against 47 K for guessing, and by 267 K (50%; +255 K) in 8 of decomposition, or 126 K (24%; +37 K) with graphite, against 86 K. Temperatures outside 50 to 650 °C count as those ends, and without graphite 9 of the 15 precursors didn't decompose below 650 °C. Most of the processes that grew the metal burn the ligands of Ru, Rh or Ir, and none confirms the model's growth from a chloride, or of a silicide or an aluminide.", "Against the tabulated enthalpies of 26 whole reactions of 12 precursors (halides, carbonyls and RuO₄), for each molecule of precursor, the mean absolute error was 1.57 eV (47% of the mean size) in rev-vdW-DF2, 1.59 (47%) in r²SCAN+rVV10, 1.94 (57%) in optB88-vdW and 1.76 (52%) in RPBE. Every one was too far uphill in every method, so the methods' spread doesn't show this error. VASP repeated three of them in all but RPBE, and was a further 0.05 to 0.36 eV uphill (2% to 13% of the error). In rev-vdW-DF2, 93 differences between them of over 0.3 eV (5.1 on average) were 15% off, and 95% had the right sign. So rev-vdW-DF2 missed our pass mark (0.5 eV and 15%). For 3 that burn two precursors' ligands, the mean absolute error was 5.53 eV (8.9% of the mean size) in rev-vdW-DF2, 4.46 (7.1%) in r²SCAN+rVV10, 5.67 (9.1%) in optB88-vdW and 4.88 (7.8%) in RPBE. So rev-vdW-DF2 missed our pass mark (the same).", "Against 15 barriers of small molecules on Ru, Rh, Ir and NiAl, derived from measurements (three are those of functionals that match molecular beams, one of them RPBE), the mean absolute error was 0.41 eV (46% of the mean size) in rev-vdW-DF2, 0.50 (55%) in r²SCAN+rVV10, 0.35 (39%) in optB88-vdW and 0.16 (18%) in RPBE. On average rev-vdW-DF2 put the 7 from the gas 0.56 eV (77%) too low, the 5 splittings on the surface 0.29 eV (31%) too low and the 3 recombinations 0.28 eV (22%) too high. In rev-vdW-DF2, 29 differences between them of over 0.2 eV (0.87 on average) were 58% off, and 86% had the right sign. So rev-vdW-DF2 missed our pass mark (0.2 eV and 25%, with differences under 50% off and 85% right in sign). RPBE met it. Trends between faces are barely tested. No measured case had a halogen, a precursor or a large ligand, or was on Mo or a silicide.", "Against 9 binding energies of H, O and small molecules on Ru, Rh and Ir, derived from measurements, the mean absolute error was 0.33 eV (29% of the mean size) in rev-vdW-DF2, 0.49 (43%) in r²SCAN+rVV10, 0.33 (29%) in optB88-vdW and 0.29 (25%) in RPBE. In rev-vdW-DF2, all of them were too strong. RPBE's error is mostly that of NH₃ and two alkanes, which it binds too weakly or not at all. In rev-vdW-DF2, 7 differences between them of over 0.2 eV (0.61 on average) were 25% off, and 100% had the right sign. So rev-vdW-DF2 missed our pass mark (0.2 eV and 25%, with differences under 50% off and 85% right in sign). Trends between faces are barely tested. No measured case had a halogen, a precursor or a large ligand, or was on Mo or a compound."], "this_network": {"fragments": 62, "steps": {"with a saddle": 88, "with no saddle on their lowest proposed path": 4, "with an estimated top": 3}, "layers": 12}, "how_steps_are_given": "Each functional's list is the reaction energy and the barrier (electronic, in eV), and log10 of the rate constant per second at 200, 300 and 400 °C. All are for the bare face, and count from reactants that lie apart, so crowding changes them. A rate is the constant times each reactant's coverage, and a landing's is for one site at its dose's pressure. The bonds and the prefactor are rev-vdW-DF2's, and the prefactor goes with the electronic barrier at 300 °C. The lists of fastest steps rank only scissions, chosen transfers and desorption, and not additions or most other reverse steps, which may be faster.", "cycle": {"simulation": "rev-vdW-DF2's at 400 °C", "outcome": "self-limited growth", "its last cycle's balance for each Ru atom, to two figures, without traces but with side reactions, which an endless supply of gas can make huge": "Ru(dmbd)(CO)3(g) + 1.6e+06 HCOOH(g) → Ru(s) + 1.6e+06 CO2(g) + 0.045 C2H2(g) + 72000 CO(g) + 1.6e+06 H2(g) + 72000 H2O(g)", "route": "One closed route along that cycle's net flows, for one unit of Ru. Others run beside it, so its net reaction needn't be the balance.", "net": {"reaction": "Ru(dmbd)(CO)3(g) + 6 HCOOH(g) → Ru(s) + 15 CO(g) + 11 H2(g)", "electronic energy, and free energy at 200, 300 and 400 °C with each gas at 1 bar, in eV": {"rev-vdW-DF2": [18.27, 2.79, 0.19, -2.43], "r²SCAN+rVV10": [19.89, 4.42, 1.81, -0.8], "optB88-vdW": [17.17, 1.7, -0.9, -3.52], "RPBE": [15.77, 0.3, -2.31, -4.93]}, "agreement": "The functionals disagree on the sign at 300 °C, where they differ by up to 4.12 eV, or 316% of its mean size.", "by_other_methods": {"about": "Enthalpy at 298 K, partly from measurement. The gases and the solid's free atoms are in each method, in Gaussians, with rev-vdW-DF2's vibrations. The atoms condense by their elements' measured enthalpies of sublimation (CRC Handbook, 2000), and a compound forms from its elements in rev-vdW-DF2. It has no spin–orbit coupling, whose lowering of a heavy atom would put deposition further downhill. No rate or simulation uses it. Against the tabulated enthalpies of 12 reductions of gaseous halides and oxides by H₂, the mean absolute error was 0.46 eV (20% of the mean size) in ωB97M-V, 0.55 (23%) in ωB97M(2) and 0.35 (15%) in CCSD(T). So ωB97M-V missed our pass mark (0.5 eV and 15%). On the 26 reactions by which the slabs' methods were checked, the mean absolute error was 0.72 eV (21% of the mean size) in ωB97M-V, 0.85 (25%) in ωB97M(2) and 0.32 (9.4%) in CCSD(T). On the 3 that burn ligands, the mean absolute error was 1.68 eV (2.7% of the mean size) in ωB97M-V, 1.68 (2.7%) in ωB97M(2) and 0.32 (2.1%) in CCSD(T) (on the 1 that gave a value). No scored case had Rh or Ir.", "enthalpy_at_25_°C_eV": {"CCSD(T)": 10.89, "ωB97M-V": 11.33, "ωB97M(2)": 11.82}}}, "doses": [{"dose": "Ru(dmbd)(CO)3", "sum": "Ru(dmbd)(CO)3(g) + O* → Ru(s) + CH3C(C)CCH* + 4 CO(g) + 3 H2(g)", "steps": [{"step": "Ru(dmbd)(CO)3(g) → Ru(dmbd)(CO)3*", "rev-vdW-DF2": [-3.77, 0.0, 3.7, 3.7, 3.6], "r²SCAN+rVV10": [-4.39, 0.0, 3.7, 3.7, 3.6], "optB88-vdW": [-3.63, 0.0, 3.7, 3.7, 3.6], "RPBE": [-0.92, 0.0, 3.7, 3.7, 3.6]}, {"step": "Ru(dmbd)(CO)3* → Ru(CH3C(CH)C(CH2)CH3)(CO)3* + H*", "note": "Its top is the highest of several saddles.", "rev-vdW-DF2": [-0.33, 0.28, 12.8, 12.9, 13.0], "r²SCAN+rVV10": [-0.41, 0.17, 13.0, 13.1, 13.1], "optB88-vdW": [-0.18, 0.41, 11.4, 11.7, 12.0], "RPBE": [-0.36, 0.57, 9.6, 10.3, 10.8], "bonds_at_the_saddle": "C–H 1.59 Å", "log10_prefactor": 15.3}, {"step": "Ru(CH3C(CH)C(CH2)CH3)(CO)3* → Ru(CO)3* + CH3C(CH)C(CH2)CH3*", "rev-vdW-DF2": [-0.63, 0.07, 11.8, 12.0, 12.1], "r²SCAN+rVV10": [-0.69, 0.11, 11.4, 11.6, 11.8], "optB88-vdW": [-0.53, 0.0, 12.7, 12.7, 12.7], "RPBE": [-0.53, 0.0, 13.0, 13.1, 13.1], "bonds_at_the_saddle": "Ru–C 2.80 Å", "log10_prefactor": 12.6}, {"step": "CH3C(CH)C(CH2)CH3* → CH3C(C)C(CH2)CH3* + H*", "rev-vdW-DF2": [-0.33, 0.25, 11.4, 11.7, 12.0], "r²SCAN+rVV10": [-0.37, 0.25, 11.4, 11.8, 12.0], "optB88-vdW": [-0.31, 0.27, 11.2, 11.6, 11.8], "RPBE": [-0.33, 0.25, 11.4, 11.7, 12.0], "bonds_at_the_saddle": "C–H 1.59 Å", "log10_prefactor": 13.9}, {"step": "CH3C(C)C(CH2)CH3* → CH3C(C)C(CH)CH3* + H*", "rev-vdW-DF2": [-0.56, 0.18, 12.2, 12.4, 12.5], "r²SCAN+rVV10": [-0.62, 0.16, 12.5, 12.6, 12.7], "optB88-vdW": [-0.47, 0.27, 11.3, 11.6, 11.9], "RPBE": [-0.53, 0.21, 11.9, 12.1, 12.3], "bonds_at_the_saddle": "C–H 1.49 Å", "log10_prefactor": 14.0}, {"step": "CH3C(C)C(CH)CH3* → CH3C(C)CCH3* + CH*", "rev-vdW-DF2": [0.05, 0.79, 4.9, 6.4, 7.4], "r²SCAN+rVV10": [-0.07, 0.83, 4.5, 6.0, 7.1], "optB88-vdW": [0.05, 0.81, 4.8, 6.2, 7.3], "RPBE": [0.14, 0.83, 4.5, 6.0, 7.1], "bonds_at_the_saddle": "C–C 1.94 Å", "log10_prefactor": 13.3}, {"step": "Ru(CO)3* → Ru(CO)2* + CO*", "note": "Its top isn't a converged saddle, but is held where a learned potential's was.", "rev-vdW-DF2": [-0.11, 0.21, 11.0, 11.3, 11.6], "r²SCAN+rVV10": [-0.18, 0.24, 10.7, 11.1, 11.4], "optB88-vdW": [-0.08, 0.23, 10.8, 11.2, 11.5], "RPBE": [-0.05, 0.26, 10.4, 10.9, 11.2], "log10_prefactor": 13.2}, {"step": "CH3C(C)CCH3* → CH3C(C)CCH2* + H*", "rev-vdW-DF2": [-0.33, 0.33, 10.5, 10.9, 11.2], "r²SCAN+rVV10": [-0.35, 0.35, 10.2, 10.7, 11.1], "optB88-vdW": [-0.26, 0.41, 9.7, 10.2, 10.7], "RPBE": [-0.22, 0.42, 9.6, 10.2, 10.6], "bonds_at_the_saddle": "C–H 1.55 Å", "log10_prefactor": 13.8}, {"step": "CH3C(C)CCH2* → CH3C(C)CCH* + H*", "rev-vdW-DF2": [-0.32, 0.38, 10.3, 10.9, 11.2], "r²SCAN+rVV10": [-0.39, 0.34, 10.7, 11.2, 11.5], "optB88-vdW": [-0.21, 0.48, 9.3, 10.0, 10.5], "RPBE": [-0.26, 0.42, 9.9, 10.5, 10.9], "bonds_at_the_saddle": "C–H 1.52 Å", "log10_prefactor": 14.2}, {"step": "Ru(CO)2* → Ru(CO)* + CO*", "rev-vdW-DF2": [0.18, 0.41, 9.1, 9.9, 10.5], "r²SCAN+rVV10": [0.25, 0.51, 8.0, 9.0, 9.7], "optB88-vdW": [0.07, 0.33, 10.0, 10.6, 11.1], "RPBE": [-0.23, 0.13, 12.1, 12.4, 12.6], "bonds_at_the_saddle": "Ru–O 3.27 Å", "log10_prefactor": 13.5}, {"step": "Ru(CO)* → Ru* + CO*", "rev-vdW-DF2": [-0.19, 0.27, 10.0, 10.5, 10.9], "r²SCAN+rVV10": [-0.21, 0.27, 9.9, 10.5, 10.8], "optB88-vdW": [-0.22, 0.26, 10.1, 10.5, 10.9], "RPBE": [-0.22, 0.31, 9.6, 10.2, 10.6], "bonds_at_the_saddle": "Ru–C 2.84 Å", "log10_prefactor": 12.9}, {"step": "Ru* → Ru(s)", "reaction_energy_eV": {"rev-vdW-DF2": -1.34, "r²SCAN+rVV10": -1.37, "optB88-vdW": -1.26, "RPBE": -1.24}}, {"step": "CO* → CO(g)", "times": "4", "rev-vdW-DF2": [2.03, 2.03, -5.3, -1.7, 0.8], "r²SCAN+rVV10": [2.22, 2.22, -7.3, -3.4, -0.6], "optB88-vdW": [1.99, 1.99, -4.8, -1.3, 1.1], "RPBE": [1.65, 1.65, -1.2, 1.7, 3.7], "log10_prefactor": 16.2}, {"step": "2 H* → H2*, with no saddle by assumption", "times": "3", "note": "Many starts of H2* fell apart as they relaxed on the learned potential PET-MAD, so the simulation lets it split and rejoin with no saddle, beside any path that has one. DFT didn't test that.", "reaction_energy_eV": {"rev-vdW-DF2": 0.71, "r²SCAN+rVV10": 0.77, "optB88-vdW": 0.67, "RPBE": 0.66}}, {"step": "H2* → H2(g)", "times": "3", "rev-vdW-DF2": [0.52, 0.52, 9.1, 9.9, 10.5], "r²SCAN+rVV10": [0.69, 0.69, 7.3, 8.5, 9.3], "optB88-vdW": [0.44, 0.44, 9.9, 10.6, 11.1], "RPBE": [0.28, 0.28, 11.6, 12.0, 12.3], "log10_prefactor": 14.5}, {"step": "CCO* → CO* + C*", "rev-vdW-DF2": [-0.63, 0.38, 9.0, 9.6, 10.0], "r²SCAN+rVV10": [-0.81, 0.31, 9.7, 10.2, 10.6], "optB88-vdW": [-0.62, 0.43, 8.4, 9.2, 9.7], "RPBE": [-0.59, 0.44, 8.4, 9.1, 9.6], "bonds_at_the_saddle": "C–C 1.76 Å", "log10_prefactor": 13.0}, {"step": "CH* + C* → CHC*", "rev-vdW-DF2": [0.3, 1.35, -1.4, 1.1, 2.9], "r²SCAN+rVV10": [0.41, 1.48, -2.8, 0.0, 1.9], "optB88-vdW": [0.32, 1.36, -1.5, 1.1, 2.8], "RPBE": [0.26, 1.31, -0.9, 1.5, 3.2], "bonds_at_the_saddle": "C–C 2.12 Å", "log10_prefactor": 13.0}, {"step": "CHC* → C2* + H*", "rev-vdW-DF2": [0.48, 1.31, 0.7, 2.9, 4.5], "r²SCAN+rVV10": [0.42, 1.31, 0.7, 2.9, 4.5], "optB88-vdW": [0.52, 1.35, 0.3, 2.6, 4.2], "RPBE": [0.55, 1.37, 0.0, 2.4, 4.0], "bonds_at_the_saddle": "C–H 1.60 Å", "log10_prefactor": 14.4}, {"step": "C2* + O* → CCO*", "rev-vdW-DF2": [0.15, 2.1, -9.1, -5.2, -2.5], "r²SCAN+rVV10": [0.38, 2.34, -11.6, -7.3, -4.2], "optB88-vdW": [0.06, 2.11, -9.2, -5.3, -2.5], "RPBE": [-0.3, 2.02, -8.3, -4.5, -1.9], "bonds_at_the_saddle": "C–O 1.78 Å", "log10_prefactor": 13.3}]}, {"dose": "HCOOH", "sum": "CH3C(C)CCH* + 6 HCOOH(g) → 11 CO(g) + 8 H2(g) + O*", "steps": [{"step": "CH3C(C)CCH* → CH3CC* + CHC*", "rev-vdW-DF2": [0.06, 1.25, 0.7, 2.9, 4.5], "r²SCAN+rVV10": [-0.05, 1.25, 0.6, 2.9, 4.5], "optB88-vdW": [0.12, 1.32, 0.0, 2.3, 4.0], "RPBE": [0.09, 1.33, -0.2, 2.2, 3.9], "bonds_at_the_saddle": "C–C 1.92 Å", "log10_prefactor": 13.9}, {"step": "HCOOH(g) → HCOOH*", "times": "6", "rev-vdW-DF2": [-0.84, 0.0, 5.1, 5.0, 5.0], "r²SCAN+rVV10": [-1.02, 0.0, 5.1, 5.0, 5.0], "optB88-vdW": [-0.86, 0.0, 5.1, 5.0, 5.0], "RPBE": [-0.19, 0.0, 3.1, 2.9, 2.8]}, {"step": "CH3CC* → CH3C* + C*", "rev-vdW-DF2": [-0.33, 0.95, 3.1, 4.8, 6.0], "r²SCAN+rVV10": [-0.43, 0.98, 2.9, 4.6, 5.9], "optB88-vdW": [-0.35, 0.95, 3.2, 4.9, 6.1], "RPBE": [-0.28, 0.96, 3.0, 4.7, 5.9], "bonds_at_the_saddle": "C–C 2.07 Å", "log10_prefactor": 13.2}, {"step": "HCOOH* → COOH* + H*", "times": "6", "rev-vdW-DF2": [-0.73, 0.22, 10.9, 11.1, 11.2], "r²SCAN+rVV10": [-0.86, 0.06, 12.6, 12.6, 12.5], "optB88-vdW": [-0.64, 0.34, 9.6, 10.1, 10.4], "RPBE": [-0.55, 0.55, 7.4, 8.3, 8.8], "bonds_at_the_saddle": "C–H 1.35 Å", "log10_prefactor": 13.1}, {"step": "COOH* → CO* + OH*", "times": "6", "rev-vdW-DF2": [-0.81, 0.45, 9.2, 10.0, 10.6], "r²SCAN+rVV10": [-0.89, 0.49, 8.8, 9.7, 10.3], "optB88-vdW": [-0.85, 0.4, 9.7, 10.4, 10.9], "RPBE": [-0.79, 0.43, 9.4, 10.2, 10.7], "bonds_at_the_saddle": "C–O 1.69 Å", "log10_prefactor": 14.0}, {"step": "CH3C* → CH2C* + H*", "rev-vdW-DF2": [-0.1, 0.47, 8.3, 8.9, 9.4], "r²SCAN+rVV10": [-0.18, 0.42, 8.8, 9.3, 9.8], "optB88-vdW": [-0.01, 0.56, 7.3, 8.1, 8.7], "RPBE": [0.08, 0.64, 6.5, 7.5, 8.2], "bonds_at_the_saddle": "C–H 1.61 Å", "log10_prefactor": 13.1}, {"step": "CH2C* → CHC* + H*", "rev-vdW-DF2": [-0.1, 0.81, 6.2, 7.5, 8.4], "r²SCAN+rVV10": [-0.18, 0.77, 6.6, 7.8, 8.7], "optB88-vdW": [0.03, 0.94, 4.8, 6.3, 7.4], "RPBE": [0.05, 0.93, 4.9, 6.4, 7.4], "bonds_at_the_saddle": "C–H 1.48 Å", "log10_prefactor": 14.6}, {"step": "OH* → H* + O*", "rev-vdW-DF2": [-0.73, 0.91, 4.6, 6.1, 7.1], "r²SCAN+rVV10": [-0.81, 0.96, 4.0, 5.6, 6.7], "optB88-vdW": [-0.7, 0.94, 4.3, 5.8, 6.8], "RPBE": [-0.67, 0.95, 4.2, 5.7, 6.8], "bonds_at_the_saddle": "O–H 1.33 Å", "log10_prefactor": 14.1}, {"step": "CO* → CO(g)", "times": "11", "values": "as above"}, {"step": "OH* + C* → COH*", "times": "5", "rev-vdW-DF2": [0.27, 1.41, -2.0, 0.6, 2.5], "r²SCAN+rVV10": [0.45, 1.58, -3.8, -0.8, 1.2], "optB88-vdW": [0.27, 1.4, -1.9, 0.7, 2.5], "RPBE": [0.01, 1.25, -0.2, 2.1, 3.7], "bonds_at_the_saddle": "C–O 2.02 Å", "log10_prefactor": 13.0}, {"step": "COH* → CO* + H*", "times": "5", "rev-vdW-DF2": [-0.74, 1.0, 3.8, 5.4, 6.5], "r²SCAN+rVV10": [-0.82, 1.03, 3.5, 5.1, 6.2], "optB88-vdW": [-0.79, 1.05, 3.3, 4.9, 6.1], "RPBE": [-0.88, 1.12, 2.5, 4.3, 5.5], "bonds_at_the_saddle": "O–H 1.31 Å", "log10_prefactor": 14.2}, {"step": "CHC* + H* → C2H2*", "times": "2", "rev-vdW-DF2": [0.07, 0.75, 5.4, 6.8, 7.8], "r²SCAN+rVV10": [0.15, 0.8, 4.9, 6.4, 7.5], "optB88-vdW": [0.02, 0.75, 5.4, 6.9, 7.8], "RPBE": [0.01, 0.74, 5.5, 6.9, 7.9], "bonds_at_the_saddle": "C–H 1.59 Å", "log10_prefactor": 13.4}, {"step": "C2H2* → 2 CH*", "times": "2", "rev-vdW-DF2": [-0.42, 0.8, 4.8, 6.2, 7.2], "r²SCAN+rVV10": [-0.53, 0.82, 4.5, 6.0, 7.0], "optB88-vdW": [-0.45, 0.78, 5.0, 6.3, 7.3], "RPBE": [-0.38, 0.79, 4.9, 6.3, 7.3], "bonds_at_the_saddle": "C–C 2.09 Å", "log10_prefactor": 13.2}, {"step": "CH* → C* + H*", "times": "4", "rev-vdW-DF2": [0.05, 0.84, 5.2, 6.6, 7.6], "r²SCAN+rVV10": [-0.04, 0.82, 5.4, 6.8, 7.8], "optB88-vdW": [0.11, 0.9, 4.6, 6.1, 7.2], "RPBE": [0.12, 0.9, 4.7, 6.2, 7.2], "bonds_at_the_saddle": "C–H 1.62 Å", "log10_prefactor": 14.1}, {"step": "2 H* → H2*", "times": "8", "rev-vdW-DF2": [0.71, 0.75, 5.9, 7.5, 8.5], "r²SCAN+rVV10": [0.77, 0.79, 5.4, 7.0, 8.2], "optB88-vdW": [0.67, 0.72, 6.4, 7.9, 8.9], "RPBE": [0.66, 0.7, 6.5, 7.9, 9.0], "bonds_at_the_saddle": "H–H 1.18 Å", "log10_prefactor": 14.1}, {"step": "H2* → H2(g)", "times": "8", "values": "as above"}]}]}, "competing_reactions": {"fastest_steps_of_each_reactant_and_ligand": {"Ru(dmbd)(CO)3*": [{"step": "Ru(dmbd)(CO)3* → Ru(CH3C(CH)C(CH2)CH3)(CO)3* + H*", "values": "as above"}, {"step": "Ru(dmbd)(CO)3* → Ru(dmbd)(CO)2* + CO*", "rev-vdW-DF2": [-0.43, 0.2, 10.1, 10.6, 10.9], "r²SCAN+rVV10": [-0.44, 0.17, 10.5, 10.9, 11.1], "optB88-vdW": [-0.41, 0.27, 9.4, 10.0, 10.4], "RPBE": [-0.95, 0.0, 12.6, 12.6, 12.6], "bonds_at_the_saddle": "Ru–C 2.49 Å", "log10_prefactor": 12.4}, {"step": "Ru(dmbd)(CO)3* → Ru(CO)3* + dmbd*", "note": "Its top isn't a converged saddle, but is held where a learned potential's was.", "rev-vdW-DF2": [-0.54, 0.3, 2.7, 4.3], "r²SCAN+rVV10": [-0.63, 1.33, -0.3, 2.1, 3.9], "optB88-vdW": [-0.34, 1.31, -0.1, 2.3, 4.0], "RPBE": [-0.5, 1.12, 1.9, 4.0, 5.4], "log10_prefactor": 13.8}, {"step": "Ru(dmbd)(CO)3* → Ru(dmbd)(CO)3(g)", "rev-vdW-DF2": [3.77, 3.77, -20.1, -13.1, -8.2], "r²SCAN+rVV10": [4.39, 4.39, -26.7, -18.5, -12.8], "optB88-vdW": [3.63, 3.63, -18.7, -11.9, -7.1], "RPBE": [0.92, 0.92, 10.2, 12.0, 13.1], "log10_prefactor": 20.1}], "HCOOH*": [{"step": "HCOOH* → HCOO* + H*", "rev-vdW-DF2": [-1.07, 0.31, 11.7, 12.0, 12.2], "r²SCAN+rVV10": [-1.23, 0.32, 11.6, 11.9, 12.1], "optB88-vdW": [-1.06, 0.33, 11.6, 11.9, 12.1], "RPBE": [-0.86, 0.39, 10.9, 11.4, 11.7], "bonds_at_the_saddle": "O–H 1.45 Å", "log10_prefactor": 14.7}, {"step": "HCOOH* → COOH* + H*", "values": "as above"}, {"step": "HCOOH* → HCO* + OH*", "rev-vdW-DF2": [-0.51, 0.26, 9.7, 10.1, 10.4], "r²SCAN+rVV10": [-0.65, 0.23, 10.1, 10.4, 10.7], "optB88-vdW": [-0.46, 0.25, 9.8, 10.2, 10.5], "RPBE": [-0.05, 0.57, 6.5, 7.4, 8.1], "bonds_at_the_saddle": "C–O 1.95 Å", "log10_prefactor": 12.4}, {"step": "HCOOH* → HCOOH(g)", "rev-vdW-DF2": [0.84, 0.84, 8.0, 9.4, 10.4], "r²SCAN+rVV10": [1.02, 1.02, 6.1, 7.8, 9.0], "optB88-vdW": [0.86, 0.86, 7.7, 9.2, 10.2], "RPBE": [0.19, 0.19, 13.0, 13.1, 13.1], "log10_prefactor": 16.8}], "dmbd*": [{"step": "dmbd* → CH3C(CH)C(CH2)CH3* + H*", "rev-vdW-DF2": [-0.42, 0.22, 11.9, 12.1, 12.3], "r²SCAN+rVV10": [-0.47, 0.22, 11.8, 12.1, 12.3], "optB88-vdW": [-0.37, 0.27, 11.4, 11.7, 11.9], "RPBE": [-0.39, 0.25, 11.5, 11.8, 12.0], "bonds_at_the_saddle": "C–H 1.56 Å", "log10_prefactor": 14.0}, {"step": "dmbd* → dmbd(g)", "rev-vdW-DF2": [2.54, 2.54, -9.0, -4.2, -0.8], "r²SCAN+rVV10": [2.95, 2.95, -13.4, -7.8, -3.9], "optB88-vdW": [2.28, 2.28, -6.2, -1.9, 1.1], "RPBE": [0.68, 0.68, 10.8, 12.2, 13.1], "log10_prefactor": 18.2}], "CO*": [{"step": "CO* → CO(g)", "values": "as above"}, {"step": "CO* → C* + O*", "rev-vdW-DF2": [-0.25, 2.03, -8.7, -5.1, -2.5], "r²SCAN+rVV10": [-0.44, 2.07, -9.1, -5.4, -2.8], "optB88-vdW": [-0.18, 2.13, -9.8, -5.9, -3.2], "RPBE": [0.21, 2.42, -12.9, -8.5, -5.4], "bonds_at_the_saddle": "C–O 1.77 Å", "log10_prefactor": 12.8}]}, "the_precursor_alone": {"about": "One dose and purge of the precursor on the clean face at 400 °C, in rev-vdW-DF2's simulation.", "gases_given_off_less_taken_up_per_nm2": {"H2(g)": 8.7, "CO(g)": 8.7, "Ru(dmbd)(CO)3(g)": -2.9, "C2H2(g)": 0.25}, "left_on_each_nm2": {"CH3C(C)CCH*": 2.7, "C2*": 1.5, "CH*": 0.096, "CHC*": 0.061}, "one_of_its_routes": "Ru(dmbd)(CO)3(g) → Ru(s) + CH3C(C)CCH* + 1/2 C2H2(g) + 3 CO(g) + 5/2 H2(g)", "steps": [{"step": "Ru(dmbd)(CO)3(g) → Ru(dmbd)(CO)3*", "values": "as above"}, {"step": "Ru(dmbd)(CO)3* → Ru(CH3C(CH)C(CH2)CH3)(CO)3* + H*", "values": "as above"}, {"step": "Ru(CH3C(CH)C(CH2)CH3)(CO)3* → Ru(CO)3* + CH3C(CH)C(CH2)CH3*", "values": "as above"}, {"step": "CH3C(CH)C(CH2)CH3* → CH3C(C)C(CH2)CH3* + H*", "values": "as above"}, {"step": "CH3C(C)C(CH2)CH3* → CH3C(C)C(CH)CH3* + H*", "values": "as above"}, {"step": "CH3C(C)C(CH)CH3* → CH3C(C)CCH3* + CH*", "values": "as above"}, {"step": "Ru(CO)3* → Ru(CO)2* + CO*", "values": "as above"}, {"step": "CH3C(C)CCH3* → CH3C(C)CCH2* + H*", "values": "as above"}, {"step": "CH3C(C)CCH2* → CH3C(C)CCH* + H*", "values": "as above"}, {"step": "Ru(CO)2* → Ru(CO)* + CO*", "values": "as above"}, {"step": "Ru(CO)* → Ru* + CO*", "values": "as above"}, {"step": "CO* → CO(g)", "times": "3", "values": "as above"}, {"step": "2 CH* → C2H2*", "times": "1/2", "rev-vdW-DF2": [0.42, 1.22, -0.2, 2.1, 3.7], "r²SCAN+rVV10": [0.53, 1.34, -1.6, 1.0, 2.7], "optB88-vdW": [0.45, 1.23, -0.4, 2.0, 3.6], "RPBE": [0.38, 1.17, 0.3, 2.5, 4.1], "bonds_at_the_saddle": "C–C 2.09 Å", "log10_prefactor": 12.8}, {"step": "C2H2* → C2H2(g)", "times": "1/2", "rev-vdW-DF2": [3.22, 3.22, -17.1, -11.2, -7.1], "r²SCAN+rVV10": [3.5, 3.5, -20.1, -13.7, -9.2], "optB88-vdW": [3.0, 3.0, -14.8, -9.3, -5.5], "RPBE": [2.42, 2.42, -8.7, -4.2, -1.1], "log10_prefactor": 17.1}, {"step": "2 H* → H2*, with no saddle by assumption", "times": "5/2", "values": "as above"}, {"step": "H2* → H2(g)", "times": "5/2", "values": "as above"}, {"step": "Ru* → Ru(s)", "values": "as above"}]}, "by_thermodynamics": {"about": "Each reactant's most favourable overall reaction by itself or with the film, whatever its rate, among the calculated solids and this network's gases, by rev-vdW-DF2's free energy at 300 °C.", "Ru(dmbd)(CO)3": {"reaction": "Ru(dmbd)(CO)3(g) → Ru(s) + 5 C(s) + 3/2 CO2(g) + 5/2 CH4(g)", "electronic energy, and free energy at 200, 300 and 400 °C with each gas at 1 bar, in eV": {"rev-vdW-DF2": [-3.3, -4.96, -5.27, -5.58], "r²SCAN+rVV10": [-3.36, -5.02, -5.33, -5.63], "optB88-vdW": [-3.24, -4.9, -5.21, -5.51], "RPBE": [-2.76, -4.42, -4.73, -5.03]}, "agreement": "The functionals agree on the sign at 300 °C, where they differ by up to 0.60 eV, or 12% of its mean size."}, "HCOOH": {"reaction": "HCOOH(g) → 3/4 CO2(g) + 1/4 CH4(g) + 1/2 H2O(g)", "electronic energy, and free energy at 200, 300 and 400 °C with each gas at 1 bar, in eV": {"rev-vdW-DF2": [-0.48, -0.78, -0.84, -0.9], "r²SCAN+rVV10": [-0.51, -0.81, -0.87, -0.93], "optB88-vdW": [-0.5, -0.8, -0.86, -0.92], "RPBE": [-0.62, -0.92, -0.98, -1.04]}, "agreement": "The functionals agree on the sign at 300 °C, where they differ by up to 0.14 eV, or 16% of its mean size."}}, "decomposition_in_the_gas": {"method": "Single points in Gaussian bases in our DFT code, on PBE0-D3(BJ) structures, for the single steps that a search with the learned potential OrbMol-v2 found likeliest. Saddles have transition-state theory's rates, and bonds that break without one a ceiling, from rejoining at every collision. The rates are for 10 Pa of the vapour in 100 Pa of N2, and are forward ones alone, so less is lost where the products rejoin. Surfaces, chains and routes of several steps aren't counted, and can be far faster. Against 5 measured rates of silanes' and aluminium alkyls' eliminations at high pressure, the rates were off by a mean factor of 18.1 in ωB97M-V, 19.8 in PBE0-D3(BJ) and 86.0 in r²SCAN-D4. As free-energy barriers, in ωB97M-V, 8 differences between them of over 0.2 eV (0.68 on average) were 29% off, and 100% had the right sign. So ωB97M-V missed our pass mark (tenfold, with differences under 50% off and 85% right in sign). No transition metal's rate was checked, nor the slowing at low pressure. These rates aren't in the simulation.", "Ru(dmbd)(CO)3": {"fastest_at_400_°C": "Ru(dmbd)(CO)3 → Ru(dmbd)(CO)2 + CO", "log10 of a ceiling on the calculated channels' forward rate per second at 200, 300 and 400 °C": {"ωB97M-V": [0.7, 3.8, 5.8], "PBE0-D3(BJ)": [-1.4, 2.1, 4.5], "r²SCAN-D4": [-1.9, 1.7, 4.2], "ωB97M(2)": [-1.0, 2.4, 4.8], "CCSD(T)": [0.2, 3.4, 5.5]}}, "HCOOH": {"fastest_at_400_°C": "HCOOH → H2O + CO", "log10 of the calculated channels' forward rate per second at 200, 300 and 400 °C": {"ωB97M-V": [-18.4, -13.1, -9.4], "PBE0-D3(BJ)": [-18.0, -12.8, -9.1], "r²SCAN-D4": [-16.7, -11.7, -8.2], "ωB97M(2)": [-18.3, -13.0, -9.3], "CCSD(T)": [-18.4, -13.1, -9.3]}}}}, "simulated_growth": {"about": "Simulated every 25 °C. Growth is the metal's atoms a nm² in the last cycle, and counts from 0.15. It's unlimited, as in chemical vapour deposition, if it's over 30 or if a dose of the precursor by itself still deposits over a quarter as much after 200 to 1,900 s of it, on the shared steps, which lack any traps or routes that this cycle's add. That deposit may then still be changing, by tenfold or more. What one reactant deposits otherwise is named at about that share, and etching is a net loss of the metal. Such rates assume an endless supply of gas. Self-limited growth needn't be saturated, since the cycle may clear the residues that stop a reactant by itself. A window is where growth is self-limited, the metal's share of the deposit is within 9 at.% of the film's, the precursor doesn't go on depositing with its residues, and no foreign solid is named. One is named only if it's favoured at the end of every dose (in unlimited growth, of the precursor's), among the elements and the incomplete set of compounds, nearly all binary, that were calculated. The face also has to hold over one atom a nm² of each of its foreign elements, even if only in whole ligands, so a solid may be favoured within a window too. Of several, the one that gains most for each of its atoms is named, though another may be more stable. All four functionals put every checked deposition from a halide, a carbonyl or RuO4 too far uphill, by about half of its enthalpy's mean size, so a lack of growth, or etching, may be false even where they agree.", "doubt": "The precursor's carbon has no sink in the model's main runs, so any that stays shuts the face, and limits the growth by assumption. A lack of deposition by the precursor alone, or a window's upper end, is therefore no sign that it's stable. In the other limit, if its carbon can also become graphite with no barrier, which may be too easy, the precursor alone first goes on depositing at 275 °C in rev-vdW-DF2. Only bare C atoms and chains become graphite, so any other fragments can jam the face, and delay that by over 100 K.", "rev-vdW-DF2": {"outcomes": {"50 to 250 °C": "no growth of Ru, with solid C favoured", "275 to 350 °C": "self-limited growth, with solid C favoured", "375 to 650 °C": "self-limited growth"}, "°C": [100, 150, 200, 250, 300, 350, 400], "Ru in a cycle": [0, 0, 0, 0.11, 0.79, 3.0, 3.3], "Ru from the precursor alone, with no sink for its carbon": [0.0057, 0, 0, 0, 0, 0, 0.035], "the same if its residues can form solids": [0.0057, 0, 0, 0, 0, 0, 0.06], "Ru from the precursor alone, if its residues can form solids, and its carbon graphite, with no barrier": [0.013, 0, 0, 0.0069, 3.7, 5.2, 38], "C left in broken ligands by its first dose": [9.9, 16, 17, 18, 17, 17, 17], "at_250_°C_where_the_cycles_give_no_growth": {"left_on_each_nm2": {"O*": 10, "CH3C(C)CCH*": 3.4, "CH*": 0.29, "C*": 0.11}, "most_limiting_step": "C2* + O* → CCO*, in the dose and purge of Ru(dmbd)(CO)3. Its barrier on the bare face is 2.10 eV. Made ten times faster both ways, it raises the growth a few cycles later from 0.11 to 0.25, the most of 33 tried that pile up no residue. Over the last 20 of 200 more cycles the mean growth is 0.25 with that haste, and 0.11 without."}}, "r²SCAN+rVV10": {"outcomes": {"50 to 275 °C": "no growth of Ru, with solid C favoured", "300 to 375 °C": "self-limited growth, with solid C favoured", "400 to 525 °C": "self-limited growth", "550 to 650 °C": "self-limited growth; the precursor by itself deposits more if its residues can form RuC (which is unstable to its elements at 300 °C, and so stands for an impure film)"}, "°C": [100, 150, 200, 250, 300, 350, 400], "Ru in a cycle": [0, 0, 0, 0, 0.43, 2.0, 3.0], "Ru from the precursor alone, with no sink for its carbon": [0.008, 0, 0, 0, 0, 0, 0.0066], "Ru from the precursor alone, if its residues can form solids, and its carbon graphite, with no barrier": [0.0092, 0, 0, 0, 3.7, 4.0, 9.9], "C left in broken ligands by its first dose": [10, 12, 18, 18, 18, 17, 17], "at_275_°C_where_the_cycles_give_no_growth": {"left_on_each_nm2": {"O*": 13, "CH3C(C)CCH*": 3.3, "CH*": 0.34, "C*": 0.15}, "most_limiting_step": "C2* + O* → CCO*, in the dose and purge of Ru(dmbd)(CO)3. Its barrier on the bare face is 2.34 eV. Made ten times faster both ways, it raises the growth a few cycles later from 0.14 to 0.27, the most of 31 tried that pile up no residue. Over the last 20 of 200 more cycles the mean growth is 0.27 with that haste, and 0.14 without."}}, "optB88-vdW": {"outcomes": {"50 to 250 °C": "no growth of Ru, with solid C favoured", "275 to 350 °C": "self-limited growth, with solid C favoured", "375 to 625 °C": "self-limited growth", "650 °C": "self-limited growth; the precursor by itself deposits more if its residues can form RuC (which is unstable to its elements at 300 °C, and so stands for an impure film)"}, "°C": [100, 150, 200, 250, 300, 350, 400], "Ru in a cycle": [0, 0, 0, 0.1, 0.85, 3.0, 3.3], "Ru from the precursor alone, with no sink for its carbon": [0, 0, 0, 0, 0, 0.011, 0.17], "the same if its residues can form solids": [0, 0, 0, 0, 0, 0.012, 0.24], "Ru from the precursor alone, if its residues can form solids, and its carbon graphite, with no barrier": [0, 0, 0, 0, 3.6, 4.8, 28], "C left in broken ligands by its first dose": [10, 17, 17, 17, 17, 17, 17], "at_250_°C_where_the_cycles_give_no_growth": {"left_on_each_nm2": {"O*": 10, "CH3C(C)CCH*": 3.4, "CH*": 0.17, "C*": 0.12}, "most_limiting_step": "CO* → CO(g), in the dose and purge of HCOOH. Its barrier on the bare face is 1.99 eV. Made ten times faster both ways, it raises the growth a few cycles later from 0.1 to 0.24, the most of 38 tried that pile up no residue. Over the last 20 of 200 more cycles the mean growth is 0.24 with that haste, and 0.1 without."}}, "RPBE": {"outcomes": {"50 to 375 °C": "no growth of Ru, with solid C favoured", "400 °C": "self-limited growth, with solid C favoured", "425 to 650 °C": "self-limited growth"}, "°C": [100, 150, 200, 250, 300, 350, 400], "Ru in a cycle": [0, 0, 0, 0, 0.006, 0.0086, 0.15], "Ru from the precursor alone, with no sink for its carbon": [0, 0, 0, 0, 0, 0, 0], "Ru from the precursor alone, if its residues can form solids, and its carbon graphite, with no barrier": [0, 0, 0.59, 4.9, 51, 190, 560], "still_changing_in_the_last_cycle": "50 °C", "C left in broken ligands by its first dose": [6.9, 11, 12, 11, 8.9, 5.8, 4.1], "at_375_°C_where_the_cycles_give_no_growth": {"left_on_each_nm2": {"O*": 3.9, "C*": 3.9}, "most_limiting_step": "HCOOH* → COOH* + H*, in the dose and purge of HCOOH. Its barrier on the bare face is 0.55 eV. Made ten times faster both ways, it raises the growth a few cycles later from 0.036 to 1, the most of 28 tried that pile up no residue. Over the last 20 of 200 more cycles the mean growth is 1 with that haste, and 0.036 without."}}, "rev-vdW-DF2, if every adsorbate crowds every other": {"50 to 300 °C": "no growth of Ru, with solid C favoured", "325 to 350 °C": "self-limited growth, with solid C favoured", "375 to 500 °C": "self-limited growth", "525 to 600 °C": "self-limited growth; the precursor by itself deposits more if its residues can form RuC (which is unstable to its elements at 300 °C, and so stands for an impure film)", "625 to 650 °C": "self-limited growth"}}, "one_simulated_cycle": {"about": "Cycle 3 of rev-vdW-DF2's simulation at 400 °C, on each nm². Only the largest amounts are given.", "doses": [{"dose": "Ru(dmbd)(CO)3", "gases_given_off_less_taken_up": {"CO(g)": 13, "H2(g)": 11, "Ru(dmbd)(CO)3(g)": -3.3, "C2H2(g)": 0.15}, "left_after_its_purge": {"CH3C(C)CCH*": 2.5, "C2*": 1.6, "O*": 0.5, "CH*": 0.2, "CHC*": 0.16, "C*": 0.056}}, {"dose": "HCOOH", "gases_given_off_less_taken_up": {"HCOOH(g)": -5400000, "H2(g)": 5100000, "CO2(g)": 5100000, "CO(g)": 240000, "H2O(g)": 240000, "C2H4(g)": 0.026}, "left_after_its_purge": {"O*": 3.5}}]}, "simulated_window_up_to_400_°C": {"rev-vdW-DF2": "375 to 400 °C", "r²SCAN+rVV10": "400 °C", "optB88-vdW": "375 to 400 °C", "RPBE": "none", "agreement": "The functionals disagree on whether there is one.", "rev-vdW-DF2, if every adsorbate crowds every other": "375 to 400 °C", "what the precursor's own deposition leaves of each window if its carbon can also become graphite with no barrier": {"rev-vdW-DF2": "none", "r²SCAN+rVV10": "none", "optB88-vdW": "none"}, "caveat": "Within rev-vdW-DF2's window, a long dose of the precursor by itself favours solid C. It might go on decomposing on that solid, which the model can't show, so a real window may end far lower.", "solids_within_a_cycle": "At 400 °C rev-vdW-DF2 favours solid C after Ru(dmbd)(CO)3, by 1.08 eV an atom. The model keeps such atoms on top, for another dose to remove, so a real film may be less pure, or that solid.", "self-limited growth, without the window's other conditions": {"rev-vdW-DF2": "275 to 400 °C", "r²SCAN+rVV10": "300 to 400 °C", "optB88-vdW": "275 to 400 °C", "RPBE": "400 °C"}}}